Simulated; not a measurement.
{"formula": "Ba5Ti2N6", "space_group": "P-1", "property": "electronic permittivity and Born charges", "method": {"name": "HSE06 perturbation theory, with the ions held, on the structure from r²SCAN", "program": "dft", "known_error": "In our tests of HSE06 on 19 crystals without moments, the electronic permittivity was typically 2% from the measured one, and at worst 35% too low."}, "notes": ["The indices and the reflectance, at normal incidence, hold well below the gap and above the vibrations, and the polarisability is by Clausius and Mossotti's relation. A single permittivity is a mean over directions, and the single index and the reflectance follow from the mean electronic permittivity. The principal indices are listed lowest first, and the birefringence is their spread.", "Tensors have x along a and y in the plane of a and b, and a Born tensor is that of the atom at its site's listed position, with a row for each direction of the field. An element's sites are numbered in the structure's order.", "The structure's stability wasn't tested in HSE06.", "The remaining notes are on the crystal's structure and ground state.", "The gap in r²SCAN is typically 20 to 30% too narrow, by our tests."], "values": {"electronic_permittivity": 6.03, "refractive_index": 2.46, "principal_refractive_indices": [2.424, 2.438, 2.502], "birefringence": 0.078, "reflectance_below_the_gap": 0.177, "electronic_polarisability_Å3_per_formula_unit": 39.1, "electronic_permittivity_tensor": [[5.99, 0.11, -0.11], [0.11, 6.11, -0.11], [-0.11, -0.11, 5.98]], "born_charges_e": [{"site": "Ba1", "mean": 2.85, "tensor": [[3.17, -0.13, 0.43], [-0.02, 2.35, 0.33], [0.29, 0.29, 3.04]]}, {"site": "Ba2", "mean": 2.54, "tensor": [[2.82, 0.22, 0.38], [0.15, 2.18, -0.01], [0.22, -0.06, 2.62]]}, {"site": "Ba3", "mean": 2.56, "tensor": [[2.75, 0.45, -0.48], [0.22, 2.49, -0.13], [-0.39, -0.07, 2.44]]}, {"site": "Ba4", "mean": 2.6, "tensor": [[2.53, 0.25, -0.1], [0.22, 2.99, 0.1], [-0.06, 0.1, 2.27]]}, {"site": "Ba5", "mean": 2.58, "tensor": [[2.09, -0.14, -0.01], [-0.03, 3.25, -0.42], [-0.04, -0.33, 2.41]]}, {"site": "Ti1", "mean": 3.3, "tensor": [[3.01, -0.25, 0.32], [-0.07, 3.38, -0.52], [0.07, -0.56, 3.5]]}, {"site": "Ti2", "mean": 3.27, "tensor": [[3.11, 0.18, -0.41], [0.11, 3.32, 0.01], [-0.16, -0.02, 3.39]]}, {"site": "N1", "mean": -3.44, "tensor": [[-4.77, -0.51, 1.01], [-0.33, -2.68, 0.2], [1.04, 0.23, -2.87]]}, {"site": "N2", "mean": -3.39, "tensor": [[-3.23, 0.2, -1.1], [0.11, -2.9, 0.79], [-0.99, 0.74, -4.04]]}, {"site": "N3", "mean": -3.2, "tensor": [[-3.81, -0.93, -0.22], [-1.15, -3.41, -0.11], [-0.16, -0.04, -2.39]]}, {"site": "N4", "mean": -3.31, "tensor": [[-2.76, -0.37, -0.69], [-0.57, -3.86, -0.91], [-0.71, -0.83, -3.3]]}, {"site": "N5", "mean": -3.18, "tensor": [[-2.16, -0.03, 0.86], [-0.03, -2.3, 0.79], [0.73, 0.79, -5.09]]}, {"site": "N6", "mean": -3.18, "tensor": [[-2.76, 1.06, 0.01], [1.39, -4.82, -0.13], [0.15, -0.23, -1.97]]}]}, "structure": {"cell": {"a": 6.546, "b": 9.455, "c": 9.835, "alpha": 106.36, "beta": 101.71, "gamma": 108.93}, "sites": [["Ba", "2i", 0.0369, 0.224, 0.047], ["Ba", "2i", 0.1588, 0.3626, 0.446], ["Ba", "2i", 0.1934, 0.4834, 0.8593], ["Ba", "2i", 0.2071, 0.9464, 0.3973], ["Ba", "2i", 0.4248, 0.0906, 0.8753], ["Ti", "2i", 0.4452, 0.6529, 0.3081], ["Ti", "2i", 0.469, 0.7426, 0.7081], ["N", "2i", 0.2331, 0.7453, 0.795], ["N", "2i", 0.2432, 0.6623, 0.1491], ["N", "2i", 0.2548, 0.1986, 0.6659], ["N", "2i", 0.2632, 0.0665, 0.1767], ["N", "2i", 0.3746, 0.7175, 0.4964], ["N", "2i", 0.4557, 0.4369, 0.2734]], "relaxed_in": "r²SCAN", "starting_structure": "a calculated one from the Materials Project"}, "ground_state": {"method": "r²SCAN", "program": "dft", "energy_above_hull_meV_per_atom": 0, "magnetic_order": "none"}, "run_times": {"this_property": ["HSE06 single point (26 atoms, 12 k-points): 28 s on 16 vCPUs (Intel Xeon).", "HSE06 DFPT permittivity and Born charges with their ground state (26 atoms, 12 k-points, further k-points of its own for the field's response): 2.2 min on 32 vCPUs (Intel Xeon).", "Together these used 78 vCPU-minutes."]}}